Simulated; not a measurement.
{"formula": "Sr2P2Se6", "space_group": "P2_1/c", "property": "spin–orbit splittings at the band edges", "method": {"name": "r²SCAN with spin–orbit coupling", "program": "dft", "known_error": "In our tests on 11 semiconductors with no atom heavier than tellurium, r²SCAN's split-off energies were typically 5% under the measured ones (in Carrier and Wei, arXiv:cond-mat/0403409), while its gaps are usually too narrow, and its spin splittings have had only one test against measurement (Sakano et al., arXiv:1205.3005)."}, "notes": ["The bands, and so the gap, were made self-consistent with spin–orbit coupling, with no atom moved.", "The crystal has an inversion, which with time reversal keeps every level twofold, so no band's spins are split.", "Coordinates of k are in the reciprocal axes of the conventional cell.", "The remaining notes are on the crystal's structure and ground state.", "The gap in r²SCAN+rVV10 is typically 20 to 30% too narrow, by our tests."], "values": {"r²SCAN_gap_without_the_coupling_eV": 2.59, "r²SCAN_gap_with_the_coupling_eV": 2.57, "valence_top_at": "zone-boundary point k = (0.5, 0, 0)", "conduction_bottom_at": "zone-boundary point k = (0.5, 0, 0)", "valence_spin_splitting_meV": 0, "valence_spin_splitting_coefficient_α_eV_Å": 0, "conduction_spin_splitting_meV": 0, "conduction_spin_splitting_coefficient_α_eV_Å": 0}, "structure": {"cell": {"a": 6.984, "b": 7.794, "c": 11.883, "beta": 124.42}, "sites": [["Sr", "4e", 0.213, 0.1084, 0.2511], ["P", "4e", 0.1227, 0.6064, 0.0636], ["Se", "4e", 0.109, 0.1965, 0.9461], ["Se", "4e", 0.28, 0.6996, 0.959], ["Se", "4e", 0.3676, 0.0018, 0.7655]], "relaxed_in": "r²SCAN+rVV10", "starting_structure": "a measured one from the Crystallography Open Database"}, "ground_state": {"method": "r²SCAN+rVV10", "program": "dft", "energy_above_hull_meV_per_atom": 0, "magnetic_order": "none"}, "notes_on_the_results": {"notes": ["Without the coupling, neither edge is a threefold level that lies clear of the other bands, so no split-off energy is given."]}, "run_times": {"this_property": ["r²SCAN single point (20 atoms, 24 k-points): 13 s on 4 vCPUs (AMD EPYC).", "r²SCAN single point (20 atoms, 72 k-points): 11 s on 16 vCPUs (AMD EPYC).", "r²SCAN single point with band energies, 3 runs (20 atoms, 24 k-points): from 7 s (bands at 15 k-points) to 18 s (bands at 55 k-points) on 16 vCPUs (AMD EPYC), summing to 38 s.", "r²SCAN+SOC single point with band energies (20 atoms, 24 k-points, with a search for the band edges over many further k-points): 74 s on 16 vCPUs (Intel Xeon).", "Together these used 34 vCPU-minutes."]}}